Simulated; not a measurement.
{"formula": "Ta7Mo", "space_group": "C2/m", "property": "surface energy and work function", "of": {"face": "(0 0 1)", "termination": "half a plane of Mo, with Ta at 0.78 Å beneath it as cut"}, "method": {"name": "r²SCAN on a slab", "program": "dft", "known_error": "In our r²SCAN tests, work functions were 0.2 eV too low on average and up to 0.7 (37 faces of 16 crystals), and five elements' mean surface energies within 21% of measurement; compounds' are untested."}, "notes": ["The surface stress is rough: in our test on one face of a metal, it went from 0.8 to 1.9 N/m with the mesh and the thickness.", "The cut leaves half of one plane on each side, and a face that ends in a whole plane can have very different values.", "The cut breaks 30.6 Ta–Mo (2.75 to 3.35 Å) and 30.6 Ta–Ta (2.82 to 3.24 Å) bonds per nm², for the two new faces together.", "The slab is bare and stoichiometric. A learned potential (PET-OMat) chose its cut and starting positions, from which r²SCAN relaxed it. A reconstruction may have been missed, and no other thickness was tried.", "The values leave out spin–orbit coupling."], "structure": {"cell": {"a": 9.842, "b": 4.641, "c": 6.579, "beta": 109.48}, "sites": [["Ta", "2a", 0, 0, 0], ["Ta", "4i", 0.2402, 0, 0.3739], ["Ta", "4i", 0.2457, 0, 0.8694], ["Ta", "4i", 0.4983, 0, 0.256], ["Mo", "2c", 0, 0, 0.5]], "relaxed_in": "r²SCAN", "starting_structure": "a calculated one from the Alexandria database", "slab": {"atoms": 48, "thickness_A": 18.6, "surface_cell": {"a": 5.44, "b": 8.53, "gamma": 100.0}}}, "values": {"surface_energy_J_per_m2": 2.95, "work_function_eV": 3.8, "tensile_surface_stress_averaged_over_directions_N_per_m": 2.0, "outer_atoms_move_out_from_slab_middle_A": {"Mo": -0.32}}, "ground_state": {"method": "r²SCAN", "program": "dft", "energy_above_hull_meV_per_atom": 16, "magnetic_order": "none"}, "notes_on_the_results": {"notes": ["Another cut of this face gives 2.98 J/m², as the mean of its two sides."]}, "run_times": {"this_property": ["The learned potential PET-OMat, first guess at the structure, which DFT may not use (8 atoms): 10 s on 4 vCPUs (AMD EPYC).", "The learned potential PET-OMat, screening and relaxations of candidate slabs, 3 runs (at most 112 atoms): from 20 s (1 face) to 1.9 min (17 faces) on 16 vCPUs, summing to 2.6 min.", "r²SCAN relaxation in a fixed cell, 4 runs (cell with vacuum): from 30 s (24 atoms, 64 k-points, 5 steps) to 2.7 min (48 atoms, 35 k-points, 6 steps) on 16 vCPUs, summing to 6.0 min.", "r²SCAN single point, 8 runs: from 32 s (8 atoms, 1,584 k-points) to 82 s (24 atoms, 144 k-points, cell with vacuum) on 16 vCPUs, summing to 8.3 min.", "Together these used 4.5 vCPU-hours.", "These runs were for 4 cuts of its faces together."]}}